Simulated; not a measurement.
{"series": "A free film of rutile (P4₂/mnm) SnO2 with (101) faces, 6 layers of cations thick, bare", "what_changes": "the strain", "about": "These values are gathered from the members' own records, and the series may have further members that aren't given here. A pair of members is compared in the methods that have both. The methods disagree on it if two put it in opposite orders, each by more than any stated margin, and it's otherwise too close to tell if one is within that margin. Signs are counted likewise. A percentage is null where the mean size is within the margin. Agreement between methods doesn't show that they're right.", "quantities": [{"quantity": "the mean surface energy of its two faces, in J/m²", "methods_and_checks": ["Single points, in VASP unless another code is named, on r²SCAN+rVV10 structures that the learned potential PET-MAD searched, at 0 K with static nuclei. One-shot HSE06 is HSE06's energy and levels on r²SCAN+rVV10's orbitals, without self-consistency. r²SCAN+rVV10's bare surface energies, as means over Wulff shapes, against 17 measured on oxides, nearly all by calorimetry on powders: 28% off on average (our mark is 25%), and 7 are too large in size; the changes between them are 79% off (mark 50%), and 37 of 49 go the right way. This missed our marks. The measurements disagree too: monoclinic ZrO2 has 3.45 J/m² by its heat of solution (Radha et al., 2009), and 1.93 by that of adsorbing water (Drazin and Castro, 2015). r²SCAN+rVV10's shifts of the outer atoms, against 18 from diffraction on TiO2, Al2O3, MgO and ZnO: 64% off on average (our mark is 40%), and 12 are too large in size; 16 of 18 have the right sign. This missed our marks. A search with twice the effort, from another seed, found a lower form, by over 0.02 J/m², in 0 of 40 bare films that keep their phase. The largest gain was 0.00 J/m², or 0% of their mean surface energy. The records give the forms so found, but a film with no such start may have missed as much."], "members": [{"member": "at -2% biaxial strain", "r²SCAN+rVV10": 1.878, "r²SCAN": 1.662, "PBEsol": 1.492, "LDA": 1.747, "one-shot HSE06": 1.583}, {"member": "at its crystal's own lattice", "r²SCAN+rVV10": 1.932, "r²SCAN": 1.723, "PBEsol": 1.557, "LDA": 1.8, "one-shot HSE06": 1.64}, {"member": "at +2% biaxial strain", "r²SCAN+rVV10": 1.963, "r²SCAN": 1.762, "PBEsol": 1.601, "LDA": 1.834, "one-shot HSE06": 1.684}, {"member": "with its lattice free", "r²SCAN+rVV10": 1.896, "r²SCAN": 1.704, "PBEsol": 1.545, "LDA": 1.737, "one-shot HSE06": 1.609}], "agreement": {"margin": 0.02, "all methods": {"on_each_member's_sign": {"agree": 4, "disagree": 0}, "on_each_pair's_order": {"agree": 4, "disagree": 0, "too_close_to_tell": 2}}, "r²SCAN against r²SCAN+rVV10": {"on_each_member's_sign": {"agree": 4, "disagree": 0}, "on_each_pair's_order": {"agree": 4, "disagree": 0, "too_close_to_tell": 2}, "mean_difference": -0.204, "mean_absolute_difference_as_percent_of_the_mean_size": 10.7, "mean_absolute_difference_in_changes_between_members_as_percent_of_their_mean_size": 27.5}, "PBEsol against r²SCAN+rVV10": {"on_each_member's_sign": {"agree": 4, "disagree": 0}, "on_each_pair's_order": {"agree": 4, "disagree": 0, "too_close_to_tell": 2}, "mean_difference": -0.368, "mean_absolute_difference_as_percent_of_the_mean_size": 19.2, "mean_absolute_difference_in_changes_between_members_as_percent_of_their_mean_size": 40.5}, "LDA against r²SCAN+rVV10": {"on_each_member's_sign": {"agree": 4, "disagree": 0}, "on_each_pair's_order": {"agree": 5, "disagree": 0, "too_close_to_tell": 1}, "mean_difference": -0.138, "mean_absolute_difference_as_percent_of_the_mean_size": 7.2, "mean_absolute_difference_in_changes_between_members_as_percent_of_their_mean_size": 31.3}, "one-shot HSE06 against r²SCAN+rVV10": {"on_each_member's_sign": {"agree": 4, "disagree": 0}, "on_each_pair's_order": {"agree": 5, "disagree": 0, "too_close_to_tell": 1}, "mean_difference": -0.288, "mean_absolute_difference_as_percent_of_the_mean_size": 15.0, "mean_absolute_difference_in_changes_between_members_as_percent_of_their_mean_size": 18.2}}}, {"quantity": "the film's energy over the compound's usual crystal, in meV per cation", "methods_and_checks": ["Single points, in VASP unless another code is named, on r²SCAN+rVV10 structures that the learned potential PET-MAD searched, at 0 K with static nuclei. One-shot HSE06 is HSE06's energy and levels on r²SCAN+rVV10's orbitals, without self-consistency. r²SCAN+rVV10's bare surface energies, as means over Wulff shapes, against 17 measured on oxides, nearly all by calorimetry on powders: 28% off on average (our mark is 25%), and 7 are too large in size; the changes between them are 79% off (mark 50%), and 37 of 49 go the right way. This missed our marks. The measurements disagree too: monoclinic ZrO2 has 3.45 J/m² by its heat of solution (Radha et al., 2009), and 1.93 by that of adsorbing water (Drazin and Castro, 2015). r²SCAN+rVV10's shifts of the outer atoms, against 18 from diffraction on TiO2, Al2O3, MgO and ZnO: 64% off on average (our mark is 40%), and 12 are too large in size; 16 of 18 have the right sign. This missed our marks. A search with twice the effort, from another seed, found a lower form, by over 0.02 J/m², in 0 of 40 bare films that keep their phase. The largest gain was 0.00 J/m², or 0% of their mean surface energy. The records give the forms so found, but a film with no such start may have missed as much."], "members": [{"member": "at -2% biaxial strain", "r²SCAN+rVV10": 541.5, "r²SCAN": 490.8, "PBEsol": 446.0, "LDA": 490.4, "one-shot HSE06": 461.5}, {"member": "at its crystal's own lattice", "r²SCAN+rVV10": 546.3, "r²SCAN": 487.3, "PBEsol": 440.2, "LDA": 509.2, "one-shot HSE06": 463.9}, {"member": "at +2% biaxial strain", "r²SCAN+rVV10": 606.1, "r²SCAN": 539.2, "PBEsol": 485.5, "LDA": 578.6, "one-shot HSE06": 524.8}, {"member": "with its lattice free", "r²SCAN+rVV10": 536.1, "r²SCAN": 482.0, "PBEsol": 437.0, "LDA": 491.2, "one-shot HSE06": 455.0}], "agreement": {"margin": 3.0, "all methods": {"on_each_member's_sign": {"agree": 4, "disagree": 0}, "on_each_pair's_order": {"agree": 4, "disagree": 1, "too_close_to_tell": 1}}, "r²SCAN against r²SCAN+rVV10": {"on_each_member's_sign": {"agree": 4, "disagree": 0}, "on_each_pair's_order": {"agree": 5, "disagree": 1}, "mean_difference": -57.7, "mean_absolute_difference_as_percent_of_the_mean_size": 10.3, "mean_absolute_difference_in_changes_between_members_as_percent_of_their_mean_size": 24.9}, "PBEsol against r²SCAN+rVV10": {"on_each_member's_sign": {"agree": 4, "disagree": 0}, "on_each_pair's_order": {"agree": 5, "disagree": 1}, "mean_difference": -105.0, "mean_absolute_difference_as_percent_of_the_mean_size": 18.9, "mean_absolute_difference_in_changes_between_members_as_percent_of_their_mean_size": 38.3}, "LDA against r²SCAN+rVV10": {"on_each_member's_sign": {"agree": 4, "disagree": 0}, "on_each_pair's_order": {"agree": 5, "disagree": 0, "too_close_to_tell": 1}, "mean_difference": -40.2, "mean_absolute_difference_as_percent_of_the_mean_size": 7.2, "mean_absolute_difference_in_changes_between_members_as_percent_of_their_mean_size": 36.6}, "one-shot HSE06 against r²SCAN+rVV10": {"on_each_member's_sign": {"agree": 4, "disagree": 0}, "on_each_pair's_order": {"agree": 5, "disagree": 0, "too_close_to_tell": 1}, "mean_difference": -81.2, "mean_absolute_difference_as_percent_of_the_mean_size": 14.6, "mean_absolute_difference_in_changes_between_members_as_percent_of_their_mean_size": 3.4}}}, {"quantity": "the film's gap, in eV", "methods_and_checks": ["Single points, in VASP unless another code is named, on r²SCAN+rVV10 structures that the learned potential PET-MAD searched, at 0 K with static nuclei. One-shot HSE06 is HSE06's energy and levels on r²SCAN+rVV10's orbitals, without self-consistency. The crystals' ionisation energies in HSE06, one-shot or self-consistent, against 9 from photoemission on oxides and GaN: 7% off on average (our mark is 10%), and 3 are too large in size; the changes between them are 71% off (mark 50%), and 24 of 27 go the right way. This missed our marks. A search with twice the effort, from another seed, found a lower form, by over 0.02 J/m², in 0 of 40 bare films that keep their phase. The largest gain was 0.00 J/m², or 0% of their mean surface energy. The records give the forms so found, but a film with no such start may have missed as much. One-shot gaps are wider than self-consistent ones by 10% in TiO2, 32% in CeO2, and within 5% of them in our other compounds that had both."], "members": [{"member": "at -2% biaxial strain", "r²SCAN+rVV10": 1.61, "one-shot HSE06": 2.66}, {"member": "at its crystal's own lattice", "r²SCAN+rVV10": 1.33, "one-shot HSE06": 2.37}, {"member": "at +2% biaxial strain", "r²SCAN+rVV10": 1.09, "one-shot HSE06": 2.11}, {"member": "with its lattice free", "r²SCAN+rVV10": 1.49, "one-shot HSE06": 2.54}], "agreement": {"margin": 0.05, "one-shot HSE06 against r²SCAN+rVV10": {"on_each_member's_sign": {"agree": 4, "disagree": 0}, "on_each_pair's_order": {"agree": 6, "disagree": 0}, "mean_difference": 1.04, "mean_absolute_difference_as_percent_of_the_mean_size": 75.4, "mean_absolute_difference_in_changes_between_members_as_percent_of_their_mean_size": 5.8}}}, {"quantity": "the crystal's ionisation energy through the film's faces, as their mean, in eV", "methods_and_checks": ["Single points, in VASP unless another code is named, on r²SCAN+rVV10 structures that the learned potential PET-MAD searched, at 0 K with static nuclei. One-shot HSE06 is HSE06's energy and levels on r²SCAN+rVV10's orbitals, without self-consistency. The crystals' ionisation energies in HSE06, one-shot or self-consistent, against 9 from photoemission on oxides and GaN: 7% off on average (our mark is 10%), and 3 are too large in size; the changes between them are 71% off (mark 50%), and 24 of 27 go the right way. This missed our marks. A search with twice the effort, from another seed, found a lower form, by over 0.02 J/m², in 0 of 40 bare films that keep their phase. The largest gain was 0.00 J/m², or 0% of their mean surface energy. The records give the forms so found, but a film with no such start may have missed as much. One-shot gaps are wider than self-consistent ones by 10% in TiO2, 32% in CeO2, and within 5% of them in our other compounds that had both."], "members": [{"member": "at -2% biaxial strain", "r²SCAN+rVV10": 7.89, "one-shot HSE06": 8.76}, {"member": "at its crystal's own lattice", "r²SCAN+rVV10": 7.79, "one-shot HSE06": 8.66}, {"member": "at +2% biaxial strain", "r²SCAN+rVV10": 7.67, "one-shot HSE06": 8.54}, {"member": "with its lattice free", "r²SCAN+rVV10": 7.82, "one-shot HSE06": 8.69}], "agreement": {"margin": 0.05, "one-shot HSE06 against r²SCAN+rVV10": {"on_each_member's_sign": {"agree": 4, "disagree": 0}, "on_each_pair's_order": {"agree": 5, "disagree": 0, "too_close_to_tell": 1}, "mean_difference": 0.87, "mean_absolute_difference_as_percent_of_the_mean_size": 11.2, "mean_absolute_difference_in_changes_between_members_as_percent_of_their_mean_size": 0.0}}}, {"quantity": "the mean surface stress, in N/m", "methods_and_checks": ["Single points, in VASP unless another code is named, on r²SCAN+rVV10 structures that the learned potential PET-MAD searched, at 0 K with static nuclei. One-shot HSE06 is HSE06's energy and levels on r²SCAN+rVV10's orbitals, without self-consistency. It hasn't been checked against measurements. A search with twice the effort, from another seed, found a lower form, by over 0.02 J/m², in 0 of 40 bare films that keep their phase. The largest gain was 0.00 J/m², or 0% of their mean surface energy. The records give the forms so found, but a film with no such start may have missed as much."], "members": [{"member": "at -2% biaxial strain", "r²SCAN+rVV10": 3.53}, {"member": "at its crystal's own lattice", "r²SCAN+rVV10": 3.18}, {"member": "at +2% biaxial strain", "r²SCAN+rVV10": 2.74}]}]}